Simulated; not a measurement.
{"step": "RhCl(PF3)2* + AlH3* → Rh(PF3)2* + AlH3Cl*", "face": "Rh(111)", "about": "Part of a network of reactions for the thermal atomic layer deposition of Rh on itself. The slab was cut from the crystal at rev-vdW-DF2's lattice (a = 3.811 Å), and is 6.6 Å thick, with its lowest 50% of atoms held. In rev-vdW-DF2's tests of this slab with Cl, CO and an adatom, a finer k-mesh than the energies' moved an energy of adsorption by up to 0.01 eV (0.6%), a wider cell (where the site was the same) by 0.04 eV (2.1%), and more held layers by 0.06 eV (3.0%), where the percentages are of those energies' mean size. The clean slab has no moment in rev-vdW-DF2, but r²SCAN+rVV10 has a magnetic state that is 3 meV an atom lower, which isn't used.", "method": "Plane-wave PAW DFT in our DFT code. rev-vdW-DF2 made the structures and vibrations, from starts that learned potentials proposed, and r²SCAN+rVV10, optB88-vdW and RPBE are single points on those structures. optB88-vdW is close kin to rev-vdW-DF2, so their agreement shows little, and RPBE has no dispersion, so it binds large fragments too weakly. A star marks what is adsorbed. Each fragment is alone in its cell on a clean face, where a film that grows is crowded and rough. Energies are electronic, with no zero-point energy unless they say so. The slab is Rh100, with its lowest 50 atoms held, in a cell of 1.57 nm² by 25 Å, with a dipole correction. Its k-mesh is 2×2 shifted for structures and 3×3 for energies, which are extrapolated from a Gaussian smearing of 0.2 eV. Each energy had a search for lower electronic states. rev-vdW-DF2's also tested for a magnet, and the other methods have spin only where it found one. Wavenumbers are with the slab held still, so by the reduced mass the stretch of a bond to one of its atoms is too low, by up to about half where that atom is much the lighter. Reactants and products are each at their lowest found, and apart, from runs that aren't among those timed here. For a metal complex that any cycle doses, a whole silane, H2, O2, O3 and N2O, that is only among the forms in which it lands from the gas. Atoms count as bonded within 1.22 times the sum of their covalent radii plus 0.1 Å, and hollows of different stacking aren't told apart.", "search": "The learned potential PET-MAD began 36 scans and 80 guesses with the bonds half made, and refined the lowest, which it also tried at 24 other places. Another learned potential climbed from 32 copies of the lowest tops. DFT tried 3 of the lowest paths, and a lower one may exist. Moves between sites and conformers are taken to be faster than the step. One calculator jumped between all these structures, which is the likely cause of any warning on its trajectory's energy.", "known_errors": ["Against 15 barriers of small molecules on Ru, Rh, Ir and NiAl, derived from measurements (three are those of functionals that match molecular beams, one of them RPBE), the mean absolute error was 0.41 eV (46% of the mean size) in rev-vdW-DF2, 0.50 (55%) in r²SCAN+rVV10, 0.35 (39%) in optB88-vdW and 0.16 (18%) in RPBE. On average rev-vdW-DF2 put the 7 from the gas 0.56 eV (77%) too low, the 5 splittings on the surface 0.29 eV (31%) too low and the 3 recombinations 0.28 eV (22%) too high. In rev-vdW-DF2, 29 differences between them of over 0.2 eV (0.87 on average) were 58% off, and 86% had the right sign. So rev-vdW-DF2 missed our pass mark (0.2 eV and 25%, with differences under 50% off and 85% right in sign). RPBE met it. Trends between faces are barely tested. No measured case had a halogen, a precursor or a large ligand, or was on Mo or a silicide.", "In all 26 whole reactions that were checked against tabulated enthalpies (of metal halides, carbonyls and RuO₄), all four methods put the way from the gaseous precursor to the film too far uphill, by a mean 1.6 to 1.9 eV a molecule (47% to 57% of the mean size). Their spread doesn't show this error, and how it's shared among the steps is unknown.", "A random 162 steps were searched again on PET-MAD alone, about three times as hard and from another seed. In rev-vdW-DF2 its top was over 0.1 eV lower (about 14% of a typical barrier) in 24, and that much higher in 11. Only 10 of the lower ones were converged saddles that lead to the products, and those were at most 0.5 eV lower.", "As a test of the program alone, VASP made r²SCAN+rVV10 single points on the same structures for 1099 steps of smaller fragments without spin. Its barriers differed from our DFT code's by a mean 0.004 eV (0.6% of their mean size), and by at most 0.03."], "outcome": "The top is a saddle that was converged on DFT's forces, with a negative curvature along its mode. DFT relaxations from its two sides gave the structures before and after it. Those could stop at 0.05 eV/Å, so either may be a shelf and no true minimum.", "top_above_the_reactants_eV": {"rev-vdW-DF2": 0.34, "r²SCAN+rVV10": 0.51, "optB88-vdW": 0.35, "RPBE": 0.33, "range": "0.18 eV, 47% of their mean size (0.17 eV without RPBE)"}, "reaction_energy_eV": {"rev-vdW-DF2": -0.64, "r²SCAN+rVV10": -0.61, "optB88-vdW": -0.64, "RPBE": -1.19, "range": "0.58 eV, 75% of their mean size (0.03 eV without RPBE)", "signs": "agree"}, "rates": {"about": "By transition-state theory, at kT/h over the highest in free energy of the top and the two sides, with no tunnelling, diffusion or count of equivalent paths. Where two fragments meet, a constant is per site, and is to be multiplied by both coverages. The adsorbate's atoms vibrate harmonically on a rigid slab, with imaginary modes and those under 50 cm⁻¹ raised to that, which understates the entropy of what is loosely bound.", "°C": [200, 300, 400], "forward": {"rev-vdW-DF2_zero_point_change_to_the_top_eV": -0.01, "rev-vdW-DF2_prefactor_over_the_top_at_300_°C_per_s": "3.6e+12", "log10_rate_constant_per_s": {"rev-vdW-DF2": [9.1, 9.7, 10.1], "r²SCAN+rVV10": [7.3, 8.2, 8.8], "optB88-vdW": [8.9, 9.5, 10.0], "RPBE": [9.2, 9.7, 10.1], "range": [1.9, 1.5, 1.3], "range_without_RPBE": [1.8, 1.5, 1.3]}}, "backward": {"rev-vdW-DF2_zero_point_change_to_the_top_eV": -0.02, "rev-vdW-DF2_prefactor_over_the_top_at_300_°C_per_s": "3.4e+11", "log10_rate_constant_per_s": {"rev-vdW-DF2": [1.3, 3.0, 4.3], "r²SCAN+rVV10": [-0.1, 1.9, 3.3], "optB88-vdW": [1.2, 3.0, 4.2], "RPBE": [-4.5, -1.7, 0.2], "range": [5.8, 4.7, 4.1], "range_without_RPBE": [1.4, 1.1, 1.0]}}}, "in_rev-vdW-DF2": {"apart": {"RhCl(PF3)2*": "Rh to 3 Rh; Cl to 1 Rh; P to 1 Rh", "AlH3*": "Al to 3 Rh; H to 1 Rh (×2)", "AlH3Cl*": "Al to 3 Rh; H to 1 Rh (×3)", "Rh(PF3)2*": "Rh to 3 Rh"}, "along_the_path": {"before": {"eV_against_the_top_on_the_structures_mesh": -0.03, "parting_Rh1–Cl2_Å": 2.53, "forming_Cl2–Al11_Å": 3.48, "bonded": "Rh to 3 Rh; Cl to 1 Rh; Al to 3 Rh; H to 1 Rh (×3)"}, "top": {"eV_against_the_top_on_the_structures_mesh": 0.0, "parting_Rh1–Cl2_Å": 2.62, "forming_Cl2–Al11_Å": 2.91, "bonded": "Rh to 3 Rh; Cl to 1 Rh; Al to 3 Rh; H to 1 Rh (×3)"}, "after": {"eV_against_the_top_on_the_structures_mesh": -1.05, "parting_Rh1–Cl2_Å": 5.57, "forming_Cl2–Al11_Å": 2.1, "bonded": "Rh to 3 Rh; Al to 3 Rh; H to 1 Rh (×3)"}}, "at_the_top": {"bonds_to_the_slab_Å": {"Rh1–Rh(s)": [2.57, 2.6, 2.73], "Cl2–Rh(s)": [2.41], "Al11–Rh(s)": [2.37, 2.39, 2.54], "H12–Rh(s)": [1.66], "H13–Rh(s)": [1.65], "H14–Rh(s)": [1.69]}, "own_bonds_Å": {"Rh1–Cl2": 2.62, "Rh1–P4": 2.18, "F3–P4": 1.58, "P4–F5": 1.58, "P4–F6": 1.59, "Rh1–P8": 2.19, "F7–P8": 1.58, "P8–F9": 1.58, "P8–F10": 1.59, "Al11–H12": 1.87, "Al11–H13": 1.89, "Al11–H14": 1.84}, "bader_charge_e": 0.41, "bader_charges_e": {"Rh1": -0.01, "Cl2": -0.49, "F3": -0.79, "P4": 2.41, "F5": -0.81, "F6": -0.8, "F7": -0.79, "P8": 2.42, "F9": -0.8, "F10": -0.81, "Al11": 1.91}, "work_function_eV": {"clean": 5.42, "with_it": 5.35}, "d_band_centre_of_the_bonded_atoms_when_clean_eV": -1.77, "largest_move_of_a_slab_atom_Å": 0.15, "wavenumbers_cm-1": "56i 22 27 29 35 39 65 72 82 120 130 149 173 176 192 200 216 232 260 278 297 336 344 349 359 373 385 422 479 492 656 715 781 797 800 803 813 823 841 1438 1596 1643", "structure_Å": "Rh1 0.00 0.00 2.12; Cl2 2.30 1.20 2.50; F3 -0.02 -1.67 4.92; P4 0.25 -1.78 3.37; F5 -0.62 -3.08 3.11; F6 1.66 -2.48 3.45; F7 -1.41 0.97 4.91; P8 -1.33 1.22 3.35; F9 -1.13 2.79 3.41; F10 -2.90 1.22 3.09; Al11 4.87 0.00 1.86; H12 5.33 1.81 1.72; H13 3.63 -1.41 1.63; H14 6.48 -0.89 1.84; Rh(s) -1.60 -0.87 0.08; Rh(s) 1.09 -0.93 -0.02; Rh(s) -0.27 1.49 0.01; Rh(s) 2.43 1.45 0.10; Rh(s) 3.72 -0.98 0.04; Rh(s) 6.52 -0.90 0.15; Rh(s) 5.16 1.56 0.08"}}, "notes": ["Whatever has over nine atoms other than H is in a wider cell than the rest. Each energy is taken against its own cell's clean slab."], "run_times": ["a search for a fragment's poses with the learned potential PET-MAD (110 atoms): 782 s on 16 vCPUs (AMD EPYC).", "a search for a step's saddles with the learned potential PET-MAD (114 atoms): 1,937 s on 16 vCPUs (AMD EPYC).", "rev-vdW-DF2 search for a saddle and its ends in our DFT code, with the learned potential PET-MAD choosing the steps (114 atoms): 2,012 s on 16 vCPUs (AMD EPYC).", "rev-vdW-DF2 relaxation of a slab in our DFT code (100 atoms): 59 s on 16 vCPUs (AMD EPYC).", "rev-vdW-DF2 single point on a slab in our DFT code, with a search for lower electronic states, 3 runs (100 to 114 atoms): 37 to 1,051 s each on 16 vCPUs (AMD EPYC, Intel Xeon).", "r²SCAN+rVV10 single point on a slab in our DFT code, with a search for lower electronic states, 2 runs (100 to 114 atoms): 346 to 352 s each on 16 vCPUs (AMD EPYC).", "optB88-vdW single point on a slab in our DFT code, with a search for lower electronic states, 2 runs (100 to 114 atoms): 75 to 194 s each on 16 vCPUs (AMD EPYC).", "RPBE single point on a slab in our DFT code, with a search for lower electronic states, 2 runs (100 to 114 atoms): 57 to 107 s each on 16 vCPUs (AMD EPYC).", "searches for saddles and their ends with a learned potential, and not DFT (114 atoms): 20 s on one shared H100.", "rev-vdW-DF2 force constants of an adsorbate by finite differences in our DFT code, 3 runs (114 atoms): 819 to 1,254 s each on 16 vCPUs (AMD EPYC, Intel Xeon)."]}